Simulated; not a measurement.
{"property": "capture of carriers at a defect's level", "host": "monoclinic HfO₂", "formula": "HfO2", "space_group": "P2_1/c", "defect": "N on a site of O next to Sc on a site of Hf", "symbol": "N_O–Sc_Hf", "level": "(+3/+2)", "lies_on": "site 2 of O's 2 kinds (3 Hf at a mean 2.08 Å in the crystal)", "method": "Every value is calculated by DFT, and not measured, in our plane-wave PAW DFT code. Each is under its method's name: the screened hybrid HSE06; DD-r²SCAN, which is r²SCAN with a share of 1/ε∞ = 0.22 of unscreened exact exchange; the middle-range hybrid HISS; or plain r²SCAN, whose gap is too narrow. The cell has 144 sites, on r²SCAN's lattice, with one mean-value k-point and smooth cutoffs centred on 510 eV (HSE06 and HISS) and 540 eV (DD-r²SCAN and r²SCAN). Each charge's start came from a search of many sites, shapes and spins in r²SCAN and HSE06, on an earlier build. HSE06 relaxed those starts. To find two states that a downhill path joins, one charge's structure is then given the other charge and relaxed. Each method relaxed both states at those spins, and followed each along the line through the minima, with closed shells kept unpolarised. Lower electronic states were searched for at both minima's structures, and not at the other points. The points take a looser SCF tolerance than the default, which moved a test's energy by under 0.2 meV. Where the carrier leaves its orbital on the defect, the difference of the two curves is extended as a straight line. Levels have Kumagai and Oba's correction (Phys. Rev. B 89, 195205), and count from that method's own band edges. The ions beyond the cell are added, as a second vibration that a point charge displaces, to the relaxation energies, Huang–Rhys factors, light, barriers and cross-sections. Cross-sections follow Alkauskas, Yan and Van de Walle (Phys. Rev. B 90, 075202), on each method's anharmonic curves. All take HSE06's electron–phonon coupling with the bands within 26 meV of the edge, uncorrected for the cell's charge, and a point charge's Sommerfeld factor at HSE06's harmonic mean mass. That analysis is by our own code. There is no spin–orbit coupling, dispersion term, vibrational entropy or narrowing of the gap by vibrations.", "lab_check": {"result": "This kind missed most of the marks that were set before it was compared with measurements. Only its levels passed. The figures are HSE06's, mostly for Si, Ge and GaN, and no gate oxide or silicon nitride was checked.", "levels": "Passed in HSE06 and DD-r²SCAN, and missed in the other two. 55 of 57 were found, and missed by 0.13 eV on average (10% of the gap), and by up to 0.67. DD-r²SCAN's missed by 0.13, HISS's by 0.18 and r²SCAN's by 0.28. Differences within a host missed by 0.14 eV, which is 90% of their mean size, though those over 0.2 eV had the right sign in 93% of pairs. The only three in oxides (Ga₂O₃ and ZnO) were all about 0.4 eV too shallow (34 to 71% of their depth). HSE06's gaps of GaN and AlN are 8% too narrow, and the other hybrids' 5 to 16% too wide. Oxides' gaps may be further off.", "relaxation_energies": "Missed. 20 were too large by 0.17 eV on average (53% of the measured mean), as an offset and not a factor, and the other hybrids' were larger still. In GaN about 0.07 eV of that comes from how the measured ones are defined. Changes within a host were good to 28%, and those over 0.1 eV had the right sign in 96% of pairs. Ten phonon energies were 37% too low, largely as they leave out the ions beyond the cell.", "light": "Missed. All 16 energies were too low, by 0.45 eV on average (17%; DD-r²SCAN's missed by 12% and HISS's by 11%) and by up to 1.3 in ZnO, though changes over 0.2 eV within a host all had the right sign. Ten widths in GaN were within 11% on average, but their order was unreliable.", "cross_sections": "Missed badly. 30 of 44 got a value. The 16 that release under three times their relaxation energy were off by a median factor of 10, and by up to 10⁵. The other 14 were off by a median factor of about 6,000, and by up to 10¹⁰ or more, nearly all too low, as were all 7 at attractive centres.", "barriers": "Missed. The cross-sections' own had a value for only 11, which missed by 0.02 eV on average, or as much as their size. Of the 16 classical barriers on the curves, 8 were under 0.1 eV, and the rest were 0.12 to 2.3 eV. So a high barrier or a small cross-section here doesn't show that the real capture is slow."}, "known_error": "A random sample, of 69 levels of 25 defects, was repeated in HSE06 in a cell about twice as large, at one k-point. In gaps over 2 eV the levels moved by 0.3% of the gap on average, the relaxation energies by 1.5% of their mean and the barriers by 5% of theirs. In narrower gaps those were 1.3%, 7% and 27%, the last mostly in a few cases. Cross-sections typically moved under twofold, but at worst by over 10⁵ (in Ge). By the later, fuller set of those repeats, about one in nine distances between the minima, and one in seven Huang–Rhys factors, moved by 10% or more. Searching 26 crossings in all coordinates changed their barriers by about 20% of their mean, and lowered 5 by over 0.1 eV. In a small cell, VASP's HSE06 repeated 172 sums of the two relaxation energies to 0.3% of their mean in the wider gaps, and to 0.5% in the narrower. In one more it ended in another electronic state, and was 55% higher. A barrier that rests on an extended curve is rough. Searching 61 defects again, with three times the random moves, found a lower state at 7 of their 183 stable charges (4%).", "definitions": "Q is the mass-weighted distance along the straight line from the higher charge's minimum (x = 0) to the lower's (x = 1). A charge's relaxation energy is its energy at the other's structure above its own minimum. Its phonon energy is from the cell's curvature along Q about that minimum, and its Huang–Rhys factor counts the phonons in its relaxation. A barrier on the curves is the least classical energy at which the two states meet, with the carrier at its band's edge. Tunnelling or a crossing off the line can make a real activation energy far lower, and a repulsive centre's field adds to it. Marcus's is (released − λ)²/4λ, for the mean relaxation energy λ, where the two are within twofold. A capture is inverted if it releases more than the final charge's relaxation energy. Light's energies are vertical ones, between the level and that band's edge. They're given where they lie in the gap and both charges keep the carrier on the defect, and don't show that it glows. A width is at half height, for a Gaussian. It takes one vibration along the line for all those in the cell, and so is narrower than they would give wherever soft and stiff ones both take part. A cross-section is for direct capture by many phonons alone, into one final structure, and is the coefficient over √(3kT/m), with the density-of-states mass. It leaves out capture through excited or hydrogen-like states, other vibrations, Auger capture and light, so a real one can be far larger. The carrier is taken to be in its band, though many oxides trap holes by themselves. A host's atom between the sites, with an empty site beside it, has sometimes just swung aside by about 1 Å, with its bonds whole. A small v is a vacancy.", "notes_with_values_in_HSE06_unless_they_name_another_method": ["In this host HSE06 traps a hole with no defect, about 0.11 eV from its band's edge. So a defect binds one only by as much as its level is deeper than that.", "Some of these results are doubtful; see the notes after them."], "band_gap_eV": {"HSE06": 5.72, "DD-r²SCAN": 6.58, "HISS": 6.58, "r²SCAN": 4.59}, "level_above_valence_band_eV": {"HSE06": 2.24, "DD-r²SCAN": 2.71, "HISS": 2.84, "r²SCAN": 1.4}, "distance_between_the_minima_u½Å": {"HSE06": 2.73, "DD-r²SCAN": 2.71, "HISS": 2.75, "r²SCAN": 2.63}, "longest_move_of_an_atom_Å": {"HSE06": 0.29, "DD-r²SCAN": 0.29, "HISS": 0.28, "r²SCAN": 0.28}, "part_of_each_relaxation_energy_from_ions_beyond_the_cell_eV": 0.28, "states": [{"charge": 3, "net_spin_μB": 1, "structure_in_HSE06": "One N lies between the sites, with 2 O at 1.33 to 1.35 Å, 1 Hf at 2.43 Å and 1 Sc at 2.56 Å. One Sc lies on a 7-fold site of Hf, with 7 O at 2.04 to 2.27 Å and 1 N at 2.56 Å. A 3-fold site of O is empty, 2.15 Å from the N and 3.93 Å from the Sc. Those two atoms are 2.56 Å apart.", "relaxation_energy_eV": {"HSE06": 1.71, "DD-r²SCAN": 1.77, "HISS": 1.84, "r²SCAN": 1.54}, "phonon_energy_meV": {"HSE06": 37, "DD-r²SCAN": 38, "HISS": 38, "r²SCAN": 36}, "Huang_Rhys_factor": {"HSE06": 42.0, "DD-r²SCAN": 43.0, "HISS": 45.0, "r²SCAN": 38.0}}, {"charge": 2, "net_spin_μB": 0, "structure_in_HSE06": "One N lies between the sites, with 2 O at 1.44 to 1.45 Å, 1 Sc at 2.18 Å and 1 Hf at 2.47 Å. One Sc lies on a 7-fold site of Hf, with 7 O at 2.13 to 2.21 Å and 1 N at 2.18 Å. A 3-fold site of O is empty, 2.11 Å from the N and 3.74 Å from the Sc. Those two atoms are 2.18 Å apart.", "relaxation_energy_eV": {"HSE06": 1.59, "DD-r²SCAN": 1.64, "HISS": 1.68, "r²SCAN": 1.5}, "phonon_energy_meV": {"HSE06": 48, "DD-r²SCAN": 49, "HISS": 49, "r²SCAN": 47}, "Huang_Rhys_factor": {"HSE06": 31.0, "DD-r²SCAN": 31.0, "HISS": 32.0, "r²SCAN": 29.0}}], "electron_capture": {"reaction": "N_O–Sc_Hf(+3) + e⁻ → N_O–Sc_Hf(+2)", "centre": "attractive", "energy_released_eV": {"HSE06": 3.48, "DD-r²SCAN": 3.87, "HISS": 3.73, "r²SCAN": 3.18}, "barrier_on_the_curves_eV": {"HSE06": "not found, as the level stops moving", "DD-r²SCAN": "not found, as the level stops moving", "HISS": "not found, as the level stops moving", "r²SCAN": "not found, as the level stops moving"}, "Marcus's_barrier_eV": {"HSE06": 0.51, "DD-r²SCAN": 0.68, "HISS": 0.55, "r²SCAN": 0.45}, "emitted_light_eV": {"HSE06": 1.88, "DD-r²SCAN": 2.23, "HISS": 2.05, "r²SCAN": 1.68}, "its_width_at_0_K_eV": {"HSE06": 0.53, "DD-r²SCAN": 0.54, "HISS": 0.55, "r²SCAN": 0.52}, "absorbed_light_that_frees_the_carrier_eV": {"HSE06": 5.19, "DD-r²SCAN": 5.64, "HISS": 5.57}, "no_cross_section": "The curves give none."}, "hole_capture": {"reaction": "N_O–Sc_Hf(+2) + h⁺ → N_O–Sc_Hf(+3)", "centre": "repulsive", "energy_released_eV": {"HSE06": 2.24, "DD-r²SCAN": 2.71, "HISS": 2.84, "r²SCAN": 1.4}, "barrier_on_the_curves_eV": {"HSE06": 0.05, "r²SCAN": 0.0}, "Marcus's_barrier_eV": {"HSE06": 0.05, "DD-r²SCAN": 0.15, "HISS": 0.17, "r²SCAN": 0.0}, "emitted_light_eV": {"HSE06": 0.53, "DD-r²SCAN": 0.94, "HISS": 1.0}, "its_width_at_0_K_eV": {"DD-r²SCAN": 0.69, "HISS": 0.71}, "absorbed_light_that_frees_the_carrier_eV": {"HSE06": 3.83, "DD-r²SCAN": 4.35, "HISS": 4.52, "r²SCAN": 2.9}, "doubts_on_the_cross_section": "In HSE06 the curves cross close to the minimum at which the coupling was taken, where a coupling that is linear in the move vanishes, so the cross-section may be off tenfold or more, mostly by being too small. A point charge overstates the repulsion of so heavy or weakly screened a carrier.", "direct_multiphonon_cross_section_at_300_K_cm²": {"HSE06": 2.3e-22, "DD-r²SCAN": 4.8e-23, "HISS": 4e-23}, "its_range_among_the_hybrids_in_decades": 0.8, "in_HSE06": {"coupling_eV_per_u½Å": 0.019, "coupling_taken_at": "N_O–Sc_Hf(+2)", "Sommerfeld_factor_at_300_K": 6.9e-06, "coefficient_at_300_K_cm³_per_s": 1.5e-15, "cross_section_cm²": {"150 K": 4.7e-24, "450 K": 1.6e-21}, "its_activation_energy_near_300_K_eV": 0.13}}, "agreement_between_methods": {"the_level_lies": {"in the gap's lower half": "HSE06, DD-r²SCAN, HISS and r²SCAN"}, "the_electron's_capture_is": {"inverted": "HSE06, DD-r²SCAN, HISS and r²SCAN"}, "the_hole's_capture_is": {"inverted": "HSE06, DD-r²SCAN and HISS", "not inverted": "r²SCAN"}, "range_of_λ_among_the_hybrids_as_percent_of_its_mean": 6}, "atoms_in_HSE06": {"orbital_that_takes_the_carrier": "By Löwdin's projections at x = 0.5 and one k-point, which can make like atoms differ, it has 55% on N1 (mostly p), 14% on O1 (mostly p), 11% on O2 (mostly p) and 5% on Sc1 (mostly d), and 1% on the half of the atoms that is furthest from the defect.", "bonds_and_near_distances_that_change_most_Å_from_+3_to_+2": ["N1–Sc1 2.560 → 2.184", "O1–Hf6 2.503 → 2.332", "Hf5–N1 3.184 → 3.040", "O3–Sc1 2.041 → 2.171", "Hf4–O2 2.299 → 2.171", "N1–O1 1.332 → 1.453"], "columns": "atom | place at x = 0, in Å from the defect's middle | move to x = 1, in Å | moments at x = 0 and 1, in μB | Bader charges likewise", "nearest_atoms": ["N1 | 0.67 0.56 -0.03 | -0.27 -0.05 -0.08 | 0.56 0.00 | 0.18 -0.21", "Sc1 | -1.55 0.67 1.23 | 0.15 -0.05 -0.11 | 0.01 0.00 | 2.16 2.14", "O1 | 0.52 -0.23 1.03 | 0.09 0.03 0.11 | 0.18 0.00 | -0.86 -0.98", "O2 | 0.16 1.77 0.27 | 0.04 0.12 0.01 | 0.13 0.00 | -0.87 -0.95", "O3 | -2.93 1.85 2.16 | 0.04 -0.02 -0.03 | 0.00 0.00 | -1.39 -1.41", "O4 | -2.42 -0.83 2.36 | 0.01 -0.01 -0.02 | 0.00 0.00 | -1.39 -1.40", "O5 | -0.52 1.38 2.92 | 0.02 0.00 0.02 | 0.00 0.00 | -1.36 -1.35", "O6 | -1.97 -0.80 -0.27 | -0.06 -0.06 -0.01 | 0.01 0.00 | -1.40 -1.39", "O7 | -2.35 1.79 -0.48 | -0.01 -0.02 -0.03 | 0.00 0.00 | -1.41 -1.41", "Hf1 | 2.13 0.47 -1.97 | -0.05 0.01 0.05 | 0.01 0.00 | 2.75 2.74", "O8 | 2.93 -0.81 -0.37 | 0.01 0.01 0.02 | 0.00 0.00 | -1.42 -1.42", "Hf2 | -1.07 -2.38 -1.50 | 0.00 0.01 0.01 | 0.00 0.00 | 2.73 2.73", "Hf3 | 1.74 -2.09 0.79 | -0.01 0.05 0.02 | 0.01 0.00 | 2.73 2.74", "O9 | -0.06 -2.81 0.32 | 0.00 0.01 0.00 | 0.00 0.00 | -1.37 -1.38", "Hf4 | 1.75 3.37 0.71 | -0.01 -0.01 -0.01 | 0.02 0.00 | 2.76 2.76", "Hf5 | -0.87 2.90 -1.54 | 0.01 -0.01 0.03 | 0.01 0.00 | 2.78 2.78", "Hf6 | 1.20 0.38 3.36 | 0.00 -0.01 -0.04 | 0.01 0.00 | 2.77 2.77"]}, "curves_in_HSE06": {"columns": "x | Q in u½Å | the cell's energy in eV above its own minimum, of N_O–Sc_Hf(+3) | of N_O–Sc_Hf(+2). Brackets mark a point that the curve leaves out, as one charge's electrons are changing their state there or before it, and a dash one that wasn't obtained.", "points": ["-1.42 | -3.86 | 2.630 | (4.796)", "-1.08 | -2.94 | 1.434 | (3.623)", "-0.72 | -1.97 | 0.613 | 2.705", "-0.33 | -0.91 | 0.129 | 1.927", "0.00 | 0.00 | 0.000 | 1.308", "0.25 | 0.68 | 0.076 | 0.847", "0.50 | 1.36 | 0.321 | 0.426", "0.75 | 2.04 | 0.762 | 0.118", "1.00 | 2.73 | 1.424 | 0.000", "1.28 | 3.49 | 2.431 | 0.173", "1.51 | 4.12 | (3.250) | 0.619", "1.75 | 4.78 | – | 1.416", "2.00 | 5.46 | – | 2.614"]}, "host_crystal": {"primitive_cell_Å": ["5.1136 0.0000 -0.0068", "0.0000 5.1816 0.0000", "-0.8647 0.0000 5.2237"], "supercell_matrix": [[-1, 2, -1], [1, 2, 1], [2, -1, -1]], "nearest_image_Å": 12.4, "means_over_directions_in_r²SCAN": {"optical_permittivity": 4.55, "static_permittivity": 17.6, "mean_longitudinal_optical_phonon_meV": 83}, "masses_of_one_band_and_valley_in_HSE06": {"electron": {"density_of_states": 1.6, "harmonic_mean": 1.3}, "hole": {"density_of_states": 3.1, "harmonic_mean": 2.7}}}, "notes_on_the_results": {"notes_with_values_in_HSE06_unless_they_name_another_method": ["In N_O–Sc_Hf(+3), N has left its site.", "This N_O–Sc_Hf(+2) lies 0.75 eV above the lowest that was found at that charge, and so is metastable. The level between the two charges' lowest states is at 1.50 eV from the valence band's edge.", "In N_O–Sc_Hf(+2), N has left its site.", "In HSE06, DD-r²SCAN, HISS and r²SCAN the level stops moving along the line before it reaches the conduction band. An excited state, which an extended curve may follow, or other motions could still take it there, so this doesn't show that electrons are captured slowly."]}, "run_times": ["HSE06 relaxation and search for lower electronic states in our DFT code, 4 runs (144 atoms): 33 to 42 s each on one H100.", "HSE06 in our DFT code: both charges' relaxations, the points of both curves, and the searches for lower electronic states (144 atoms): 229 s on one H100.", "HSE06 relaxation of the perfect supercell, and band edges in the primitive cell, in our DFT code (144 atoms): 19 s on one H200.", "HSE06 electron–phonon couplings with the band edges in our DFT code (144 atoms): 159 s on one H100.", "DD-r²SCAN in our DFT code: both charges' relaxations, the points of both curves, and the searches for lower electronic states (144 atoms): 293 s on one H100.", "DD-r²SCAN relaxation of the perfect supercell, and band edges in the primitive cell, in our DFT code (144 atoms): 17 s on one H200.", "HISS in our DFT code: both charges' relaxations, the points of both curves, and the searches for lower electronic states (144 atoms): 416 s on one H100.", "HISS relaxation of the perfect supercell, and band edges in the primitive cell, in our DFT code (144 atoms): 49 s on one H200.", "r²SCAN in our DFT code: both charges' relaxations, the points of both curves, and the searches for lower electronic states (144 atoms): 1,616 s on 32 vCPUs (AMD EPYC 9755).", "r²SCAN relaxation of the perfect supercell, and band edges in the primitive cell, in our DFT code (144 atoms): 20 s on 32 vCPUs (AMD EPYC)."]}